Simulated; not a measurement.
{"formula": "SrZn2O3", "space_group": "Immm", "property": "point defect", "of": {"defect": "F on O's site", "site": ["O", "2c", 0.5, 0.5, 0]}, "method": {"name": "r²SCAN supercell at one k-point, searched from several starting structures in PBEsol, corrected for its size, and set against HSE06's band edges", "program": "VASP 6.6.1, with our DFT code for the band edges and the permittivity, and pydefect 0.10.1 for the correction", "known_error": "Twenty donors' levels were 0.15 eV from measured ones on average, but the seven deeper than 0.1 eV were 0.4 off and the worst 1.4; formation energies were 0.5 eV off for Schottky and Frenkel pairs, nearly all in halides, and a like calculation of neutral oxygen vacancies was 0.8 eV off."}, "notes": ["Charges from +1 to −1 were calculated, in a supercell of 54 atoms whose images lie 9.6 Å apart. There, at one mean-value k-point, away from Γ, VASP relaxed eleven defect structures with PBEsol, and then, with r²SCAN, the best at each charge that the defect held. A relaxation stops, often at its first step in the second functional, once it is predicted to gain under 4 meV more in the first or 8 meV in the second, and that gain is counted. One that runs out of steps may have up to 50 meV left. The size correction (after Kumagai and Oba) uses a static permittivity of 13 to 31 by axis. Of two sites it is on the one that is lowest at a charge of +1, by 0.19 eV in PBEsol. Its other charges were started only there, and on another site its levels may differ.", "The remaining notes are on the crystal's structure and ground state.", "The gap of an oxide of Zn, Cd, In or tetravalent Sn in r²SCAN is often half the real one."], "caution": "Some of these results are doubtful; see the notes after them.", "values": {"host_band_gap_eV": 2.98, "stable_charges": [1, 0], "transition_levels": [{"charges": "+1/0", "above_valence_band_eV": 2.97, "below_conduction_band_eV": 0.01, "kind": "shallow donor"}], "formation_energy_with_fermi_level_at_valence_band_top_eV": {"+1": -1.28, "0": 1.69}, "formation_energy_with_fermi_level_in_mid_gap_eV": 0.21, "growth_for_these_energies": {"favours_the_defect": "most", "chemical_potentials_from_elements_at_0_K_eV": {"F": -4.98, "O": -3.25}, "in_equilibrium_with": ["the phases into which the crystal would decompose, in its place", "solid ZnO from the Materials Project", "solid SrZnO₂ from the Materials Project", "solid SrF₂ from the Materials Project", "solid Sr₄Zn₅₁ from the Materials Project"]}}, "structure": {"cell": {"a": 3.322, "b": 4.261, "c": 10.433}, "sites": [["Sr", "2a", 0, 0, 0], ["Zn", "4i", 0, 0, 0.3119], ["O", "2c", 0.5, 0.5, 0], ["O", "4j", 0.5, 0, 0.1986]], "relaxed_in": "r²SCAN", "starting_structure": "a calculated one from the Open Quantum Materials Database"}, "ground_state": {"method": "r²SCAN", "program": "our DFT code", "energy_above_hull_meV_per_atom": 33, "magnetic_order": "none"}, "notes_on_the_results": {"notes": ["Aligned by the mean electrostatic potential, HSE06's valence-band top lies 0.88 eV below r²SCAN's, and its conduction-band bottom 0.24 eV above r²SCAN's, whose gap is 1.87 eV with the supercell's settings. Unless it is said below, a deep level stays put while those edges move, so its depth changes by that edge's shift.", "The level (+1/0) is shallow: no deeper state of its electron was found by a search that began in PBEsol, and a hydrogen-like model with a calculated band mass of 0.31 free-electron masses binds it by roughly 0.01 eV.", "At a charge of +1, it has 2 Zn at 2.11 Å and 4 Sr at 2.80 Å, where O had 2 Zn at 1.96 Å and 4 Sr at 2.70 Å.", "These energies put the crystal 33 meV per atom above its competing phases of other formulas, so it is taken as level with them, which narrows the chemical potentials' range or fixes them.", "At a charge of −1 the extra electrons spread widely from each of the search's usual starting structures that settled in PBEsol, whose conduction band lies too low. So three distorted starting structures were relaxed again at a k-point where that band lies 0.81 eV higher. The lowest structure that kept those electrons localised was relaxed in r²SCAN at the usual k-point, and kept them there too.", "With the Fermi level at the valence-band top, the formation energy is 5.84 eV at a charge of −1. By these runs that charge is never stable, and in a larger cell the defect may not keep it.", "F₂ and O₂ are taken as no richer than at 1000 K and 1 bar, and all else is at 0 K. With the Fermi level less than 1.28 eV above the valence-band top its energy is below zero, so it would form until it had pushed the Fermi level back.", "Only the nearest neighbours are listed, so longer bonds may be left out. HSE06 often makes so wide a gap too narrow, by a few tenths of an eV or, in the widest, by over 2 eV, so levels may lie further from one edge or both than is given, and one just inside the true gap may be missed. The edges' error also passes into the formation energies of charged states, and of those with a shallow or localised carrier."]}, "run_times": {"this_property": ["Our DFT code, r²SCAN single point (6 atoms, 144 k-points): 5 s on 4 vCPUs (AMD EPYC).", "Our DFT code, HSE06 single point with band energies (6 atoms, 144 k-points, bands at 1 k-point): 15 s on 16 vCPUs (AMD EPYC).", "Our DFT code, r²SCAN single point with band energies (6 atoms, 243 k-points, bands at 4 k-points): 7 s on 4 vCPUs (AMD EPYC).", "Our DFT code, r²SCAN DFPT Γ-point phonons, permittivity and Born charges with their ground state (6 atoms, 200 k-points, further k-points of its own for the field's response): 13 s on 16 vCPUs (AMD EPYC).", "pydefect, finite-size charge corrections, 11 runs: 2 to 3 s each on 4 vCPUs, summing to 29 s.", "Its runs, timed or not, include those on the perfect crystal, and any on an element, but not those behind its hull of competing phases."]}}